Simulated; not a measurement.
{"formula": "KNa2ZnF5", "space_group": "Immm", "property": "Bader charges", "method": {"name": "r²SCAN, with Bader's analysis of the density", "program": "our DFT code", "known_error": "In our tests on over 100 crystals, our DFT code's and VASP's mean charges of an element differed by 0.01 e in the median, and by about 0.3 e at most, in perchlorates, where our DFT code's match a calculation with all the electrons."}, "notes": ["A Bader charge is not an oxidation state: in a salt it's usually smaller, and in an alloy it also counts how the atoms share the space.", "Our own script averages the atoms' charges, and gives any maximum of the density on a bond between two like atoms of a non-metal or metalloid to those atoms.", "The remaining notes are on the crystal's structure and ground state.", "The gap of a halide in r²SCAN is typically 25 to 35% too narrow, by our tests."], "structure": {"cell": {"a": 3.925, "b": 5.753, "c": 10.922}, "sites": [["K", "2a", 0, 0, 0], ["Na", "4j", 0.5, 0, 0.2868], ["Zn", "2c", 0.5, 0.5, 0], ["F", "2d", 0.5, 0, 0.5], ["F", "8l", 0, 0.2388, 0.3639]], "relaxed_in": "r²SCAN", "starting_structure": "a calculated one from the Alexandria database"}, "values": {"mean_charges_e": {"K": 0.9, "Na": 0.9, "Zn": 1.49, "F": -0.84}, "mean_basin_volumes_Å3": {"K": 19.6, "Na": 8.5, "Zn": 8.1, "F": 15.7}}, "ground_state": {"method": "r²SCAN", "program": "our DFT code", "energy_above_hull_meV_per_atom": 44, "magnetic_order": "none"}, "run_times": {"this_property": ["Our DFT code, r²SCAN single point with Bader charges (9 atoms, 320 k-points): 26 s on 4 vCPUs (Intel Xeon)."]}}